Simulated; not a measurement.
{"formula": "CsCa(N3)3·H2O", "space_group": "P-1", "property": "refractive index and optical absorption", "method": {"name": "r²SCAN by independent particles, moved to HSE06's gap, without excitons, local fields, phonons or spin–orbit coupling", "program": "dft", "known_error": "In our tests on 54 crystals with direct gaps over 1.2 eV, it missed the refractive index measured below the gap by 3% on average, while Abbe numbers were about a quarter too high, and absorption near the edge was often only half the measured."}, "notes": ["Local fields, which are strong in a molecule or a molecular ion, would lower the index most along its bonds, and can halve the birefringence.", "Coordinates of k are in the reciprocal axes of the conventional cell.", "The remaining notes are on the crystal's structure and ground state.", "r²SCAN makes azides too stable beside N₂. So an azide can seem stable though the real one would release energy by giving off N₂.", "The gap in r²SCAN is typically 20 to 30% too narrow, by our tests."], "structure": {"cell": {"a": 6.835, "b": 7.569, "c": 8.793, "alpha": 71.24, "beta": 82.72, "gamma": 80.39}, "sites": [["Cs", "2i", 0.2424, 0.1806, 0.0956], ["Ca", "2i", 0.3097, 0.1871, 0.6], ["O", "2i", 0.1075, 0.4019, 0.7208], ["N", "2i", 0.0408, 0.8172, 0.4472], ["N", "2i", 0.1852, 0.8664, 0.4661], ["N", "2i", 0.2297, 0.6192, 0.893], ["N", "2i", 0.2559, 0.7743, 0.8705], ["N", "2i", 0.2799, 0.9313, 0.8504], ["N", "2i", 0.3077, 0.436, 0.3387], ["N", "2i", 0.3326, 0.9187, 0.4826], ["N", "2i", 0.3905, 0.5704, 0.2908], ["N", "2i", 0.4709, 0.7044, 0.2421], ["H", "2i", 0.026, 0.5419, 0.3113], ["H", "2i", 0.1565, 0.4909, 0.7612]], "relaxed_in": "r²SCAN", "starting_structure": "a measured one from the Crystallography Open Database"}, "values": {"refractive_index_at_long_wavelengths": 1.76, "electronic_permittivity": 3.09, "refractive_index_at_589_nm": 1.8, "refractive_index_at_589_nm_by_polarisation": {"at 20° from c": 1.5, "at 43° from a": 1.63, "at 32° from b": 2.19}, "birefringence_at_long_wavelengths": 0.626, "birefringence_at_589_nm": 0.685, "abbe_number": 27, "onset_of_direct_absorption_at_1_per_μm_eV": 5.56, "onset_above_band_gap_eV": 0.15, "onset_of_direct_absorption_at_10_per_μm_eV": 5.69, "direct_absorption_at_589_nm_per_μm": 0, "efficiency_of_an_ideal_solar_cell_0.5_μm_thick_by_direct_absorption_percent": 0.0}, "ground_state": {"method": "r²SCAN", "program": "dft", "energy_above_hull_meV_per_atom": 206, "magnetic_order": "none"}, "notes_on_the_results": {"notes": ["Every transition is moved up by 0.91 eV, which makes the least direct gap 5.41 eV, as in HSE06. That is also its band gap.", "The transition across r²SCAN's least direct gap, at the zone-boundary point k = (0.5, 0.5, 0), is forbidden or nearly so: its Kane energy 2|p|²/m is under 0.01 eV. The first transition at that point whose mean Kane energy is 1 eV or more lies 0.37 eV higher.", "Some polarisation reaches 1 per μm at 5.53 eV, and at 5.74 eV all of them do, a spread of 0.20 eV. The first polarisation lies at 32° from b and the last at 22° from c, 86° apart.", "Up to 12 eV, the mean ε₂, smoothed, has peaks of 9.7 at 6.8 eV and 0.89 at 10.2 eV.", "The onsets share the error of HSE06's gap. In our tests on crystals other than halides to which it gave 4 to 6 eV, HSE06 missed 14 measured band gaps by 0.4 eV on average, nearly always too narrow, and 28 edges of absorption by as much, either way."]}, "run_times": {"this_property": ["HSE06 single point with band energies (28 atoms, 18 k-points, bands at 7 k-points): 32 s on 16 vCPUs (AMD EPYC).", "r²SCAN single point with independent-particle optics, 2 runs (28 atoms, 45 k-points): 15 s (1 k-point for the optics, 65 empty bands) and 3.8 min (99 empty bands) on 16 vCPUs (AMD EPYC).", "Together these used 73 vCPU-minutes."]}}